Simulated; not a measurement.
{"formula": "Sc8P3NSe4", "space_group": "R-3m", "property": "electric field gradients and quadrupole couplings", "method": {"name": "r²SCAN", "program": "dft", "known_error": "In our tests on 74 crystals, 83 quadrupole couplings of various elements lay typically 10% from the measured ones, and within 25% four times in five, though small ones can be far off."}, "notes": ["The gradients are for atoms at rest. Vzz is the tensor's principal value of largest size. A coupling is the size of eQVzz/h, for the isotope's tabulated quadrupole moment Q (Stone, IAEA, INDC(NDS)-0833, 2021). A site's number counts its element's sites in the structure's order."], "caution": "Some of these results are doubtful; see the notes after them.", "structure": {"cell": {"a": 7.423, "c": 18.693}, "sites": [["Sc", "6c", 0, 0, 0.242], ["Sc", "18h", 0.1551, 0.8449, 0.5706], ["P", "9d", 0.5, 0, 0.5], ["N", "3b", 0, 0, 0.5], ["Se", "3a", 0, 0, 0], ["Se", "9e", 0.5, 0, 0]], "relaxed_in": "r²SCAN", "starting_structure": "a calculated one from the Alexandria database"}, "values": {"sites": {"Sc1": {"Vzz_1e21_V_per_m2": 0.49, "asymmetry": 0.0, "Vzz_axis": "along c", "isotope": "45Sc", "quadrupole_coupling_size_MHz": 2.6, "highest_NQR_line_MHz": 0.557}, "Sc2": {"Vzz_1e21_V_per_m2": 1.02, "asymmetry": 0.23, "Vzz_axis": "towards a neighbouring N", "isotope": "45Sc", "quadrupole_coupling_size_MHz": 5.42, "highest_NQR_line_MHz": 1.16}, "P": {"Vzz_1e21_V_per_m2": 0.47, "asymmetry": 0.65}, "N": {"Vzz_1e21_V_per_m2": 0.22, "asymmetry": 0.0, "isotope": "14N", "quadrupole_coupling_size_MHz": 0.107, "highest_NQR_line_MHz": 0.08}, "Se1": {"Vzz_1e21_V_per_m2": 1.84, "asymmetry": 0.0}, "Se2": {"Vzz_1e21_V_per_m2": 4.53, "asymmetry": 0.64}}}, "ground_state": {"method": "r²SCAN", "program": "dft", "energy_above_hull_meV_per_atom": 85, "magnetic_order": "none"}, "notes_on_the_results": {"notes": ["At P, N, Se1 and Se2, a coarser mesh of k-points may change the gradient by up to a quarter, or by 0.04 × 10²¹ V/m² where it is small."]}, "run_times": {"this_property": ["r²SCAN single point with electric field gradients, 2 runs (16 atoms): 9 s (7×7×7 k-mesh) and 16 s (9×9×9 k-mesh) on 16 vCPUs (AMD EPYC)."]}}